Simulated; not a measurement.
{"formula": "EuCu2Sn2", "space_group": "C2/m", "property": "surface energy and work function", "of": {"face": "(1 0 0)", "termination": "half a plane of Eu, with Sn at 1.49 Å beneath it as cut"}, "method": {"name": "r²SCAN on a slab", "program": "dft", "known_error": "In our r²SCAN tests on four faces of Fe and Ni, work functions were 0.25 to 1.0 eV too low, and Fe's mean surface energy matched measurement; other magnets' are untested."}, "notes": ["The slab was started in the crystal's magnetic order, and no other was tried at the face.", "The surface stress is rough: in our test on one face of a metal, it went from 0.8 to 1.9 N/m with the mesh and the thickness.", "The moments are sizes, for each element's outermost atoms, however deep those lie. Each is within a sphere whose radius is about 0.4 of its atom's shortest bond, so a change in that bond at the face changes the value by that alone.", "The cut leaves half of one plane on each side, and a face that ends in a whole plane can have very different values.", "The cut breaks 19.5 Eu–Sn (3.41 to 3.66 Å), 14.7 Eu–Cu (3.15 to 3.35 Å) and 4.9 Sn–Sn (3.00 Å) bonds per nm², for the two new faces together.", "The slab is bare and stoichiometric. A learned potential (PET-OMat) chose its cut and starting positions, from which r²SCAN relaxed it. A reconstruction may have been missed, and no other thickness was tried.", "The values leave out spin–orbit coupling.", "The remaining notes are on the crystal's structure and ground state.", "r²SCAN puts Eu's filled 4f levels too high, which narrows the gap of a compound of divalent Eu or closes it, and its volume can be 5% too small.", "r²SCAN can choose the wrong magnetic order in a metal."], "caution": "The crystal's structure or ground state is in some doubt; see the notes after the results.", "structure": {"cell": {"a": 11.139, "b": 4.3, "c": 4.76, "beta": 109.25}, "sites": [["Eu", "2a", 0, 0, 0], ["Cu", "4i", 0.2567, 0, 0.8559], ["Sn", "4i", 0.3587, 0, 0.4302]], "relaxed_in": "r²SCAN", "starting_structure": "a calculated one from the Materials Project", "slab": {"atoms": 20, "thickness_A": 10.5, "surface_cell": {"a": 4.3, "b": 9.52, "gamma": 90.0}}}, "values": {"surface_energy_J_per_m2": 0.95, "work_function_eV": 2.79, "tensile_surface_stress_averaged_over_directions_N_per_m": -0.2, "outer_atoms_move_out_from_slab_middle_A": {"Eu": -0.46}, "moment_within_spheres_of_topmost_atoms_μB": {"Eu": 6.86}, "their_moment_within_spheres_in_the_crystal_μB": {"Eu": 6.8}}, "ground_state": {"method": "r²SCAN", "program": "dft", "energy_above_hull_meV_per_atom": 0, "magnetic_order": "antiferromagnetic"}, "notes_on_the_results": {"notes": ["Another cut of this face gives 0.91 J/m², as the mean of its two sides.", "The remaining notes are on the crystal's structure and ground state.", "Learned potentials relaxed some other structures of this formula and put them higher, and DFT didn't calculate them, so one may still be lower.", "Spin–orbit coupling takes the ground state's density of states at the Fermi level from 0.60 to 0.81 per eV per atom. So large a change may come from a sharp peak, and is then unreliable."]}, "run_times": {"this_property": ["The learned potential PET-OMat, first guess at the structure, which DFT may not use (10 atoms): 11 s on 4 vCPUs (AMD EPYC).", "The learned potential PET-OMat, screening and relaxations of candidate slabs, 3 runs (at most 96 atoms): from 41 s (1 face) to 4.2 min (13 faces) on 16 vCPUs (AMD EPYC), summing to 5.7 min.", "r²SCAN relaxation in a fixed cell, 4 runs (20 atoms, spin-polarised, cell with vacuum): from 64 s (36 k-points, 4 steps) to 2.7 min (81 k-points, 6 steps) on 16 vCPUs (AMD EPYC), summing to 7.8 min.", "r²SCAN single point, 7 runs (spin-polarised): from 48 s (10 atoms, 1,014 k-points) to 2.7 min (20 atoms, 78 k-points, cell with vacuum) on 16 vCPUs (AMD EPYC), summing to 12 min.", "Together these used 6.9 vCPU-hours.", "These runs were for 4 cuts of its faces together."]}}